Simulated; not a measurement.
{"film": "amorphous In–Si oxide (In:Si = 14:1)", "defect": "one added H", "series": "Added H atoms in amorphous In–Si oxide (In:Si = 14:1), from site to site", "method": "Plane-wave PAW DFT in our DFT code, at the one k-point (¼, ¼, ¼) and at the film's own fixed lattice. r²SCAN found the structures, with the middle of a smooth cutoff at 330 eV in the searches and then at 540 eV. HSE06, DD-PBE0 and HISS are single points at those structures, at 510 eV. DD-PBE0 has 1/ε∞ = 0.252 of exact exchange, by the film's calculated ε∞, and HISS is a double range-separated hybrid. An even number of electrons was relaxed without spin, and then tested for a lower magnetic state in r²SCAN, but in the hybrids only at saddles with a narrow gap. \"HSE06, relaxed\" is no single point, but has each structure converged again in HSE06. At each charge DFT relaxed starting structures about the site, and for a full shell that stayed there a learned potential proposed more. The lowest form at the site was taken, which needn't be the lowest in the cell. Where hops were searched, it then settled, step by step, into any lower minimum that it reaches with its electrons kept, either over less than 0.2 eV or, if that minimum is no hop away, by a way no higher than its lowest hop. Values are for the settled form unless they say otherwise. H was searched throughout one sphere, of radius 3.5 Å about an O, so its forms lie at different places. At +1 it's a hydroxyl. At −1 it was searched as H⁻ on metal, and separately as a hydroxyl beside two electrons that metals trap within 4.2 Å of the H, and a level takes the lower of those in each method unless it says otherwise. That second search mostly began by drawing two metals together as the O between them made way, or by making room for a lone pair on any Sn, Sb or Ge. It had no learned potential, hops or settling, so how fast its form arises is unknown, and charge 0 wasn't started from it. A hop moves an O or H by over 1.5 Å to another site, or changes what an H is bonded to. It keeps any trapped electrons at every minimum and saddle on its way, and in r²SCAN has a barrier back of at least 0.15 eV. Its barrier is r²SCAN's highest saddle over the start, with no zero-point energy or correction for images. Where it has several, those within 0.1 eV of that one were tested too, and some lower ones, as where its prefactor is large. Its rate adds the waiting time over any of them that lengthens the wait by a quarter or more in some method. An untested one may still be the slowest. A rate is along that one way, and counts no time in any minimum but the start. A hop's end may fall further. A single hop may be undone, so these aren't the activation energies of diffusion. Climbing-image nudged elastic bands (NEBs) ran towards the likeliest neighbouring minima. A saddle was sought at each hump, and any that converged was relaxed down both sides, until saddles, or NEBs with no hump, joined the two ends, or a few rounds had run. The lowest hops found are given, with each sort of end in turn. Rates are from harmonic transition-state theory with quantum modes and no thermal expansion, times Skodje and Truhlar's tunnelling factor for a parabolic barrier. A prefactor is one saddle's rate divided by exp(−barrier/kT), so it includes the zero-point energy, which the barrier leaves out. Every method's rate has r²SCAN's prefactor, in which any other mode within 15 cm⁻¹ of zero counts as 15. The modes are the whole cell's, at the lower cutoff. Structures and charges are r²SCAN's. A metal counts as bonded to O and to H within 2.65 and 2.45 Å for In and 2.15 and 1.95 Å for Si. A bond to O is broken or made if it passes that by 0.15 Å on both sides. Coordinates are in Å from the O, the vacant site, the H or the middle of two H.", "film's_making": "The film is modelled by 6 cubic and periodic cells of 152 atoms, with no surface and no hydrogen of their own. They're fully oxidised (In at +3, Si at +4), so no cation dopes them, and they have no carriers. A learned potential cooled each from a melt, at 30 K/ps from 1,900 to 700 K, at no pressure. Its cations began mixed at random, and cells so small can't show whether they would separate. 1 more of this film's cells was dropped for beginning to crystallise. r²SCAN relaxed the cells to zero pressure, though a cube keeps a shear stress, mostly of 1 to 2 GPa, and aged them: it put a vacancy (neutral, and +2) or a proton at each O, or a hydride beside each metal atom, relaxed, undid that and relaxed again, and kept forms that were over 0.04 eV lower with no O–O or metal–metal bond. A wider search can still find lower ones. A sputtered or ALD film isn't made so, and its structure may differ.", "known_errors": "A random sample of defects was repeated, across some tens of amorphous oxides of In or Sn with various other cations. At the same structures, 55 r²SCAN barriers differed in VASP by 0.04 eV (root mean square; 5% of their mean). Against the RPA at the same structures, 227 barriers differed by 14% of their mean in r²SCAN, 8% in HSE06, 7% in DD-PBE0 and 18% in HISS (root mean squares). On average r²SCAN's were 7% lower, and HISS's 7% higher. The following tests are of the same methods in amorphous In–Ga–Zn oxides, and not in this film. At 34 sites r²SCAN's search was repeated with twice the effort and another seed. Of their 50 lowest barriers, 37 stayed within 0.05 eV. The rest moved by a median of 24%, and three several-fold, mostly as the defect began in another form. At the full cutoff and with opposite finite differences, 12 hops' r²SCAN prefactors moved by 0.08 of a decade (root mean square; 20%), but the harmonic approximation itself wasn't tested. Converged again in cells eight times as large, in r²SCAN at the lower cutoff, 61 barriers moved by 0.10 eV (root mean square; 12% of their mean), and most where the defect rearranges the film widely. Nine more had saddles whose filled level lay over r²SCAN's conduction edge or within 0.3 eV of it, and at least four of those ionised. Even with their electrons kept at the defect, the nine fell by 25% on average (17% in HSE06 at those structures), and two by over 75%. ", "lab_check": "Nothing that this method gives for defects in this film has been checked against measurements. Against six measured amorphous oxides with Sn or Mg, HSE06's gaps were on average 31% too narrow, and HISS's and DD-PBE0's 12 and 15% off (root mean squares). What follows is of the same method in oxides of In, Ga and Zn alone. We found no measurement of single hops in a film, or of H⁻'s, so only H⁺'s long-range diffusion was tested. For H⁺ in crystalline In₂O₃, HSE06's diffusivity at 450 °C was 6 times the measured one, within our bar of 30 times, but its activation energy was 44% (0.21 eV) too high, which misses our bar of 25%. In amorphous InGaZnO₄, HSE06's diffusivity (a geometric mean of eight cells) was off from four measured ones by a factor of 12 (from the logarithms' root mean square), within the bar of 30, being about 12 times too low at 100 °C and 19 times too high at 400. Its activation energy was 54% (0.44 eV) over the slope through those four, which misses the bar of 25%, and the other methods' were 46 to 68% over. The search was widened after the first comparison, in which HSE06 had a factor of 14 and 61%. The four are from one study, by way of a later paper's figure, of films rich in H whose ratio we took to be 1:1:1, and don't lie on one line: deuterium's slope up to 200 °C is 0.89 eV, and H's from 300 °C is 1.29. In crystalline ZnO, where we set no bar as measured slopes disagree, HSE06's diffusivity at 300 °C was about 85 times two measured ones, which traps may lower. Models of films' anneals and transistors' drift that were built on like calculations have missed their tests against measurements.", "cell": {"atoms": "In56 Si4 O92", "side_Å": 12.58, "film's_density_g/cm³": 6.66}, "site": "cell 4, site 142, an O that was chosen at random, apart from its cell's others", "charges": [{"charge": "+1", "start": {"hydrogen_is": "a hydroxyl", "hydrogen": [{"nearest_O_Å": 0.965, "next_O_Å": 2.48, "between_those_O_Å": 2.88, "nearest_O's_metals": "In at 2.18 Å (6 O), In at 2.21 Å (6 O), In at 2.44 Å (6 O)", "Bader_charge_e": 0.56}]}, "search": "21 relaxations at neighbouring places, 38 NEBs and 43 saddles", "hops": [{"hop": "the proton moves to another O", "saddles_on_the_way": 2, "H_moves_Å": [1.92], "film's_change": {"furthest_move": "O by 1.02 Å", "move_over_0.5_Å": "1 O", "bonds_broken": "1 In–O", "bonds_made": "2 In–O"}, "saddle": {"its_unstable_mode_moves_most": "H", "hydrogen": [{"nearest_O_Å": 1.179, "next_O_Å": 1.29, "between_those_O_Å": 2.39, "nearest_O's_metals": "In at 2.11 Å (5 O), In at 2.18 Å (6 O), In at 2.20 Å (6 O)", "Bader_charge_e": 0.6}], "atoms_within_3.5_Å_of_the_moving_H_xyz": "H 0.00 0.00 0.00; O 0.92 0.72 -0.12; O -1.27 -0.18 0.11; In -0.87 1.78 -0.78; In 1.78 0.20 1.84; O -0.34 0.63 2.82; O 1.69 -1.57 -1.78; In 2.59 0.60 -1.40; O -0.64 1.18 -2.75; In -2.51 -1.66 -0.78; O -0.73 2.89 0.96; In -2.27 -0.08 2.16; O 1.17 -1.73 2.43; O 3.27 -0.51 0.38; O -1.20 -3.18 -0.03; In 0.27 -3.04 -1.56", "imaginary_wavenumber_cm⁻¹": 999}, "end": {"hydrogen_is": "a hydroxyl", "hydrogen": [{"nearest_O_Å": 0.994, "next_O_Å": 1.8, "between_those_O_Å": 2.7, "nearest_O's_metals": "In at 2.16 Å (5 O), In at 2.16 Å (5 O), In at 2.30 Å (6 O)", "Bader_charge_e": 0.61}]}, "end_over_the_start_eV": {"r²SCAN": 0.18, "HSE06": 0.22, "DD-PBE0": 0.22, "HISS": 0.32}, "barrier_eV": {"r²SCAN": 0.53, "HSE06": 0.57, "DD-PBE0": 0.58, "HISS": 0.7, "HSE06, relaxed": 0.58}, "barrier's_range_across_methods": {"eV": 0.17, "percent_of_their_mean": 29}, "zero-point_change_eV": -0.12, "rates": {"100 °C": {"prefactor_THz": 430.0, "log10_of_the_rate_per_second": {"r²SCAN": 7.5, "HSE06": 6.9, "DD-PBE0": 6.8, "HISS": 5.2, "HSE06, relaxed": 6.8}, "range_in_decades": 2.3, "H's_rate_over_D's": 4.9}, "250 °C": {"prefactor_THz": 110.0, "log10_of_the_rate_per_second": {"r²SCAN": 9.0, "HSE06": 8.5, "DD-PBE0": 8.4, "HISS": 7.3, "HSE06, relaxed": 8.5}, "range_in_decades": 1.7, "H's_rate_over_D's": 3.1}, "400 °C": {"prefactor_THz": 58.0, "log10_of_the_rate_per_second": {"r²SCAN": 9.8, "HSE06": 9.5, "DD-PBE0": 9.4, "HISS": 8.5, "HSE06, relaxed": 9.4}, "range_in_decades": 1.3, "H's_rate_over_D's": 2.5}}, "notes": ["At the end, relaxing in HSE06 led to another structure, with a move of 0.6 Å, so that has no value."]}, {"hop": "the proton moves to another O", "saddles_on_the_way": 1, "H_moves_Å": [1.81], "film's_change": {"furthest_move": "O by 0.37 Å"}, "saddle": {"its_unstable_mode_moves_most": "H", "hydrogen": [{"nearest_O_Å": 1.205, "next_O_Å": 1.27, "between_those_O_Å": 2.44, "nearest_O's_metals": "In at 2.09 Å (5 O), In at 2.27 Å (6 O), In at 2.27 Å (6 O)", "Bader_charge_e": 0.59}], "atoms_within_3.5_Å_of_the_moving_H_xyz": "H 0.00 0.00 0.00; O -0.63 -0.34 -0.97; O 0.28 0.44 1.15; In -1.95 -0.36 0.88; In -0.02 1.34 -2.06; In 2.61 0.06 0.25; O 1.96 0.99 -1.57; O 1.90 -1.82 0.94; O -0.84 -2.33 1.32; O 0.03 2.77 -0.54; In 0.51 -1.31 2.63; In 0.92 2.63 1.42; In -1.83 -1.81 -2.22; O -3.10 1.43 0.26; O -3.11 -1.39 -0.56", "imaginary_wavenumber_cm⁻¹": 1095}, "end": {"hydrogen_is": "a hydroxyl", "hydrogen": [{"nearest_O_Å": 0.982, "next_O_Å": 1.86, "between_those_O_Å": 2.73, "nearest_O's_metals": "In at 2.31 Å (6 O), In at 2.35 Å (6 O), In at 2.37 Å (6 O)", "Bader_charge_e": 0.57}]}, "end_over_the_start_eV": {"r²SCAN": 0.28, "HSE06": 0.26, "DD-PBE0": 0.27, "HISS": 0.28, "HSE06, relaxed": 0.26}, "barrier_eV": {"r²SCAN": 0.6, "HSE06": 0.61, "DD-PBE0": 0.62, "HISS": 0.68, "HSE06, relaxed": 0.61}, "barrier's_range_across_methods": {"eV": 0.08, "percent_of_their_mean": 13}, "zero-point_change_eV": -0.13, "rates": {"100 °C": {"prefactor_THz": 1000.0, "log10_of_the_rate_per_second": {"r²SCAN": 6.9, "HSE06": 6.8, "DD-PBE0": 6.7, "HISS": 5.8, "HSE06, relaxed": 6.8}, "range_in_decades": 1.1, "H's_rate_over_D's": 5.5}, "250 °C": {"prefactor_THz": 250.0, "log10_of_the_rate_per_second": {"r²SCAN": 8.6, "HSE06": 8.5, "DD-PBE0": 8.4, "HISS": 7.8, "HSE06, relaxed": 8.5}, "range_in_decades": 0.8, "H's_rate_over_D's": 3.3}, "400 °C": {"prefactor_THz": 120.0, "log10_of_the_rate_per_second": {"r²SCAN": 9.6, "HSE06": 9.5, "DD-PBE0": 9.5, "HISS": 9.0, "HSE06, relaxed": 9.5}, "range_in_decades": 0.6, "H's_rate_over_D's": 2.6}}}, {"hop": "the proton moves to another O", "saddles_on_the_way": 3, "at_the_highest": "H turns on its O", "H_moves_Å": [5.39], "film's_change": {"furthest_move": "O by 0.99 Å", "move_over_0.5_Å": "2 O", "bonds_broken": "2 In–O", "bonds_made": "2 In–O"}, "saddle": {"its_unstable_mode_moves_most": "H", "hydrogen": [{"nearest_O_Å": 0.963, "next_O_Å": 2.29, "between_those_O_Å": 2.82, "nearest_O's_metals": "In at 2.17 Å (6 O), In at 2.17 Å (6 O)", "Bader_charge_e": 0.49}], "atoms_within_3.5_Å_of_the_moving_H_xyz": "H 0.00 0.00 0.00; O 0.70 -0.44 -0.50; O -1.74 -1.36 0.59; In -0.68 -0.34 2.17; In 1.32 1.55 -1.10; In -0.70 -1.94 -1.22; O -0.89 1.97 -1.12; In -2.62 0.53 -0.42; O -1.88 1.36 1.43; O 1.29 0.44 2.50; O -1.88 -0.33 -2.23; O 1.19 2.69 0.66; In -0.92 3.16 0.71; O 3.21 1.09 -0.44; O 0.66 -3.37 -0.34; O 0.34 -2.38 2.50", "imaginary_wavenumber_cm⁻¹": 210}, "end": {"hydrogen_is": "a hydroxyl", "hydrogen": [{"nearest_O_Å": 0.986, "next_O_Å": 1.88, "between_those_O_Å": 2.79, "nearest_O's_metals": "In at 2.24 Å (6 O), In at 2.26 Å (6 O), In at 2.54 Å (6 O)", "Bader_charge_e": 0.6}]}, "end_over_the_start_eV": {"r²SCAN": 0.01, "HSE06": 0.01, "DD-PBE0": 0.01, "HISS": 0.04, "HSE06, relaxed": 0.01}, "barrier_eV": {"r²SCAN": 0.85, "HSE06": 0.84, "DD-PBE0": 0.84, "HISS": 0.87, "HSE06, relaxed": 0.84}, "barrier's_range_across_methods": {"eV": 0.03, "percent_of_their_mean": 4}, "zero-point_change_eV": -0.01, "other_saddles_that_slow_it": [{"over_r²SCAN's_highest_eV": {"r²SCAN": -0.06, "HSE06": -0.04, "DD-PBE0": -0.03, "HISS": 0.03}, "imaginary_wavenumber_cm⁻¹": 937, "zero-point_change_eV": -0.09, "prefactor_THz": {"100 °C": 58.0, "250 °C": 19.0, "400 °C": 11.0}}], "rates": {"100 °C": {"prefactor_THz": 5.4, "log10_of_the_rate_per_second": {"r²SCAN": 1.2, "HSE06": 1.4, "DD-PBE0": 1.4, "HISS": 0.9, "HSE06, relaxed": 1.4}, "range_in_decades": 0.5, "H's_rate_over_D's": 1.2}, "250 °C": {"prefactor_THz": 5.5, "log10_of_the_rate_per_second": {"r²SCAN": 4.5, "HSE06": 4.6, "DD-PBE0": 4.6, "HISS": 4.1, "HSE06, relaxed": 4.6}, "range_in_decades": 0.5, "H's_rate_over_D's": 1.2}, "400 °C": {"prefactor_THz": 5.5, "log10_of_the_rate_per_second": {"r²SCAN": 6.3, "HSE06": 6.4, "DD-PBE0": 6.3, "HISS": 5.9, "HSE06, relaxed": 6.3}, "range_in_decades": 0.4, "H's_rate_over_D's": 1.3}}, "notes": ["Its rates, and H's over D's (in r²SCAN), count the other saddle given too, while the barrier and the prefactor beside them are those of r²SCAN's highest alone. A height over it is from single points at both saddles, as the search left them, with spin tested only at a narrow gap. Relaxed HSE06 takes HSE06's."]}]}, {"charge": "−1", "start": {"hydrogen_is": "H on metal", "hydrogen": [{"nearest_O_Å": 2.408, "its_metals": "In at 1.85 Å (5 O), In at 1.86 Å (5 O)", "Bader_charge_e": -0.46}]}, "search": "22 relaxations at neighbouring places, 12 NEBs and 16 saddles", "ionising": "It can give electrons to the conduction band, as it becomes a hydroxyl. In r²SCAN the lowest such way found has its top 1.02 eV over the start. That is only an upper bound, and has no rate, since the band lies well over its true edge at this k-point.", "hops": [{"hop": "H moves among the metals", "saddles_on_the_way": 1, "H_moves_Å": [2.7], "film's_change": {"furthest_move": "O by 1.58 Å", "move_over_0.5_Å": "2 O", "bonds_broken": "3 In–O", "bonds_made": "4 In–O"}, "saddle": {"its_unstable_mode_moves_most": "H", "hydrogen": [{"nearest_O_Å": 2.259, "its_metals": "In at 1.70 Å (3 O)", "Bader_charge_e": -0.27}], "atoms_within_3.5_Å_of_the_moving_H_xyz": "H 0.00 0.00 0.00; In -1.40 0.70 0.67; O 1.44 1.43 0.99; In 1.27 -0.36 2.23; O -2.38 -0.46 -0.92; O 0.36 -2.14 1.56; O 0.58 0.02 -2.80; O 2.64 -1.00 0.55; O 0.14 -2.50 -1.67; In -1.21 -1.03 -2.61; In 0.77 2.01 -2.30; In 1.59 -2.78 -0.01; O -2.49 2.33 -0.04; In 3.31 0.95 -0.03", "imaginary_wavenumber_cm⁻¹": 170}, "end": {"hydrogen_is": "H on metal", "hydrogen": [{"nearest_O_Å": 2.281, "its_metals": "In at 1.77 Å (4 O), In at 2.02 Å (5 O)", "Bader_charge_e": -0.4}]}, "end_over_the_start_eV": {"r²SCAN": 0.55, "HSE06": 0.58, "DD-PBE0": 0.57, "HISS": 0.63, "HSE06, relaxed": 0.59}, "barrier_eV": {"r²SCAN": 0.97, "HSE06": 1.01, "DD-PBE0": 1.01, "HISS": 1.13, "HSE06, relaxed": 1.04}, "barrier's_range_across_methods": {"eV": 0.16, "percent_of_their_mean": 15}, "zero-point_change_eV": -0.05, "rates": {"100 °C": {"prefactor_THz": 590.0, "log10_of_the_rate_per_second": {"r²SCAN": 1.7, "HSE06": 1.1, "DD-PBE0": 1.1, "HISS": -0.5, "HSE06, relaxed": 0.8}, "range_in_decades": 2.2, "H's_rate_over_D's": 1.3}, "250 °C": {"prefactor_THz": 520.0, "log10_of_the_rate_per_second": {"r²SCAN": 5.4, "HSE06": 4.9, "DD-PBE0": 5.0, "HISS": 3.8, "HSE06, relaxed": 4.7}, "range_in_decades": 1.5, "H's_rate_over_D's": 1.2}, "400 °C": {"prefactor_THz": 500.0, "log10_of_the_rate_per_second": {"r²SCAN": 7.4, "HSE06": 7.1, "DD-PBE0": 7.1, "HISS": 6.2, "HSE06, relaxed": 6.9}, "range_in_decades": 1.2, "H's_rate_over_D's": 1.2}}}]}], "note_on_the_runs": "A run of rough relaxations has up to four, with the time of all and the steps of the longest.", "run_times": ["rough r²SCAN relaxations of a search, in our DFT code, 12 runs (153 atoms): 74 to 2,157 s each on 4 vCPUs (AMD EPYC, Intel Xeon).", "rough r²SCAN bands, with their saddles and descents, in our DFT code, 50 runs (153 atoms): 222 to 5,104 s each on 4 vCPUs (AMD EPYC, Intel Xeon).", "r²SCAN saddle search and single point, in our DFT code, 5 runs (153 atoms): 390 to 1,085 s each on 8 vCPUs (Intel Xeon).", "single points in HSE06, DD-PBE0, HISS, with the search for lower states, in our DFT code, 8 runs (153 atoms): 37 to 49 s each on one H100.", "HSE06 saddle search and single point, in our DFT code, 4 runs (153 atoms): 33 to 45 s each on one H100.", "r²SCAN relaxation and single point, in our DFT code, 4 runs (153 atoms): 307 to 630 s each on 8 vCPUs (Intel Xeon).", "HSE06 relaxation and single point, in our DFT code, 4 runs (153 atoms): 20 to 54 s each on one H100.", "the whole cell's rough r²SCAN force constants, by finite differences, in our DFT code, 7 runs (153 atoms): 134 to 171 s each on one H100.", "single points in r²SCAN, HSE06, DD-PBE0, HISS, with the search for lower states, in our DFT code, 2 runs (153 atoms): 36 to 42 s each on one H100."]}